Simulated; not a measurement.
{"formula": "Y2MnIr4Ga3", "space_group": "P-4m2", "property": "Bader charges", "method": {"name": "r²SCAN, with Bader's analysis of the density", "program": "our DFT code", "known_error": "In our tests on over 100 crystals, our DFT code's and VASP's mean charges of an element differed by 0.01 e in the median, and by about 0.3 e at most, in perchlorates, where our DFT code's match a calculation with all the electrons."}, "notes": ["Sites are numbered by element in the order of the structure's list, and are given only where an element's atoms differ by 0.05 e or more.", "A Bader charge is not an oxidation state: in a salt it's usually smaller, and in an alloy it also counts how the atoms share the space.", "Our own script averages the atoms' charges, and gives any maximum of the density on a bond between two like atoms of a non-metal or metalloid to those atoms.", "Electrons between the atoms, as in an electride, count as an atom's unless the density has a maximum there.", "The values leave out spin–orbit coupling.", "The remaining notes are on the crystal's structure and ground state.", "r²SCAN can give a metal moments that are too large, or that the real one lacks, and can choose the wrong order."], "values": {"mean_charges_e": {"Y": 1.86, "Mn": 0.71, "Ir": -1.41, "Ga": 0.4}, "charges_of_unlike_sites_e": {"Ir1": -1.13, "Ir2": -1.13, "Ir3": -1.69, "Ga1": 0.44, "Ga2": 0.39}, "mean_basin_volumes_Å3": {"Y": 15.2, "Mn": 12.5, "Ir": 24.2, "Ga": 13.2}}, "structure": {"cell": {"a": 4.199, "c": 10.168}, "sites": [["Y", "2g", 0, 0.5, 0.2657], ["Mn", "1a", 0, 0, 0], ["Ir", "1c", 0.5, 0.5, 0.5], ["Ir", "1d", 0, 0, 0.5], ["Ir", "2g", 0, 0.5, 0.8665], ["Ga", "1b", 0.5, 0.5, 0], ["Ga", "2g", 0, 0.5, 0.6274]], "relaxed_in": "r²SCAN", "starting_structure": "a calculated one from the Alexandria database"}, "ground_state": {"method": "r²SCAN", "program": "our DFT code", "energy_above_hull_meV_per_atom": 26, "magnetic_order": "antiferromagnetic"}, "run_times": {"this_property": ["Our DFT code, r²SCAN single point with Bader charges (20 atoms, 288 k-points, spin-polarised): 2.3 min on 16 vCPUs (Intel Xeon)."]}}